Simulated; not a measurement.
{"formula": "SrAl2P2", "space_group": "P6_3/mmc", "property": "relaxed structure and formation energy", "method": {"name": "r²SCAN", "program": "dft", "known_error": "On compounds other than oxides and halides in our tests, it missed measured formation enthalpies by 0.06 eV per atom and volumes by 1.6% on average. Its competing phases and elements may have used any of our builds. Put on one zero, their energies agreed within 0.13 meV per atom in nine of ten, but about one magnetic run in fifty ended in another state."}, "notes": ["A learned potential took the relaxation's first steps, and DFT finished it. No distortion of lower symmetry was looked for, except any that an order of spins or orbitals brings, so the crystal may be unstable against one.", "The hull is built from a list of measured and predicted phases of these elements, in the same method. Most of those were relaxed by a learned potential and then loosely by DFT, which in a few left the potential's cell as it was.", "The formation energy is relative to fcc Sr (ferromagnetic in r²SCAN, unlike the real metal; the moments lower that metal by about 8 meV per Sr atom), fcc Al and black P (measured enthalpies usually start from red P or else from white P, which lies higher).", "Our list of phases has no other structure of this formula, so none was compared."], "caution": "Some of these results are doubtful; see the notes after them.", "structure": {"cell": {"a": 3.903, "c": 17.29}, "sites": [["Sr", "2a", 0, 0, 0], ["Al", "4f", "1/3", "2/3", 0.1752], ["P", "4f", "1/3", "2/3", 0.6193]], "relaxed_in": "r²SCAN", "before_relaxation": {"source": "a guess, made by putting other elements into another crystal's structure, and relaxing or resizing it with learned potentials", "space_group": "P6_3/mmc", "cell": {"a": 3.915, "c": 17.204}, "sites": [["Sr", "2a", 0, 0, 0], ["Al", "4f", "1/3", "2/3", 0.1756], ["P", "4f", "1/3", "2/3", 0.6202]]}}, "values": {"formation_energy_eV_per_atom": -0.861, "energy_above_hull_meV_per_atom": 52, "cohesive_energy_eV_per_atom": 4.01, "band_gap_eV": 0.4, "gap_is_direct": false, "least_direct_gap_eV": 1.75, "density_g_per_cm3": 2.96, "volume_Å3_per_atom": 22.81, "magnetic_order": "none", "dimensions_of_bonding": 3, "is_polar": false, "nearest_neighbours_Å": {"Al–P": 2.45, "Sr–P": 3.06}, "neighbours": {"Sr": "6 P at 3.06 Å [SrP₆ octahedron, angles 79 to 101°]", "Al": "3 P at 2.45 Å and 1 Al at 2.59 Å [AlP₃, with angles of 105°]", "P": "3 Al at 2.45 Å and 3 Sr at 3.06 Å"}, "shortest_distances_of_other_pairs_Å": {"Sr–Al": 3.78, "Sr–Sr": 3.9}, "lowest_mixture_of_other_formulas": [{"formula": "Sr3Al2P4", "space_group": "C2/c", "share_of_atoms": 0.6, "formation_energy_eV_per_atom": -1.191, "structure_is_from": "the Materials Project"}, {"formula": "AlP", "space_group": "F-43m", "share_of_atoms": 0.267, "formation_energy_eV_per_atom": -0.746, "structure_is_from": "the Materials Project"}, {"formula": "Al", "share_of_atoms": 0.133}], "energy_above_that_mixture_meV_per_atom": 52}, "notes_on_the_results": {"notes": ["With a gap as narrow as this crystal's, r²SCAN can put the wrong valley lowest, as it does in Ge.", "Through its 6 P, Sr shares edges with 6 Sr and 6 Al, and corners with 6 Al. Through its 3 P, Al shares edges with 3 Sr, and corners with 3 Sr and 6 Al (Al–P–Al 105°).", "The relaxed crystal is itself among the listed phases, one built by analogy with a form of SrIn₂P₂.", "No moments survive from a start with parallel spins.", "The band gap is indirect, from Γ to M. The least direct gap lies at Γ.", "In r²SCAN, a gap as narrow as this crystal's is often half the real one, or less."]}, "run_times": {"relaxation_and_ground_state": ["The learned potential PET-MAD, first guess at the structure, which DFT may not use (10 atoms): 11 s on 4 vCPUs (Intel Xeon).", "r²SCAN single point, 4 runs (10 atoms): from 7 s (98 k-points, light settings) to 12 s (72 k-points, spin-polarised) on 4 vCPUs (AMD EPYC), summing to 36 s.", "r²SCAN relaxation (10 atoms, 128 k-points, 5 steps): 13 s on 4 vCPUs (AMD EPYC).", "r²SCAN single point with band energies, 2 runs (10 atoms, 128 k-points): 8 s (bands at 8 k-points) and 14 s (bands at 78 k-points) on 4 vCPUs (AMD EPYC).", "Together these used 5.5 vCPU-minutes."]}}